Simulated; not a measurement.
{"formula": "YMgZr2N", "space_group": "P4/mmm", "property": "electric field gradients and quadrupole couplings", "method": {"name": "r²SCAN", "program": "dft", "known_error": "In our tests on 74 crystals, 83 quadrupole couplings of various elements lay typically 10% from the measured ones, and within 25% four times in five, though small ones can be far off."}, "notes": ["The gradients are for atoms at rest. Vzz is the tensor's principal value of largest size. A coupling is the size of eQVzz/h, for the isotope's tabulated quadrupole moment Q (Stone, IAEA, INDC(NDS)-0833, 2021)."], "caution": "Some of these results are doubtful; see the notes after them.", "structure": {"cell": {"a": 4.54, "c": 4.817}, "sites": [["Y", "1a", 0, 0, 0], ["Mg", "1c", 0.5, 0.5, 0], ["Zr", "2e", 0, 0.5, 0.5], ["N", "1b", 0, 0, 0.5]], "relaxed_in": "r²SCAN", "starting_structure": "a calculated one from the Alexandria database"}, "values": {"sites": {"Y": {"Vzz_1e21_V_per_m2": -9.62, "asymmetry": 0.0}, "Mg": {"Vzz_1e21_V_per_m2": -0.03}, "Zr": {"Vzz_1e21_V_per_m2": -16.7, "asymmetry": 0.42, "isotope": "91Zr", "quadrupole_coupling_size_MHz": 70.9, "highest_NQR_line_MHz": 20.6}, "N": {"Vzz_1e21_V_per_m2": 0.87, "asymmetry": 0.0, "Vzz_axis": "along c (towards a neighbouring Y)", "isotope": "14N", "quadrupole_coupling_size_MHz": 0.428, "highest_NQR_line_MHz": 0.321}}}, "ground_state": {"method": "r²SCAN", "program": "dft", "energy_above_hull_meV_per_atom": 96, "magnetic_order": "none"}, "notes_on_the_results": {"notes": ["By Löwdin's projections, N's p orbital along the axis of Vzz holds 1.40 electrons, and the two across it 1.42 each on average. These counts move charge from anions to cations, so they compare only between sites with like neighbours, and to about 0.03 electron. In our tests an imbalance of under 0.2 electron followed the gradient poorly.", "At Y, Mg and Zr, a coarser mesh of k-points may change the gradient by up to a quarter, or by 0.04 × 10²¹ V/m² where it is small.", "At Mg the asymmetry comes out as 0.00, and 25Mg's coupling and highest NQR line as 0.168 and 0.05 MHz. Only Vzz is given as a value, and it shows only that the gradient is near zero, since in a metal so small a one may be mostly the k-mesh's noise."]}, "run_times": {"this_property": ["r²SCAN single point with electric field gradients, 2 runs (5 atoms): 17 s (1,764 k-points) and 38 s (3,888 k-points) on 4 vCPUs (Intel Xeon).", "r²SCAN single point (5 atoms, 864 k-points): 12 s on 4 vCPUs (Intel Xeon).", "Together these used 4.5 vCPU-minutes."]}}